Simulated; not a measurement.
{"formula": "Li2AgAs", "space_group": "P6_3/mmc", "property": "relaxed structure and formation energy", "method": {"name": "r²SCAN", "program": "dft", "known_error": "On compounds other than oxides and halides in our tests, it missed measured formation enthalpies by 0.06 eV per atom and volumes by 1.6% on average. Its competing phases and elements may have used any of our builds. Put on one zero, their energies agreed within 0.13 meV per atom in nine of ten, but about one magnetic run in fifty ended in another state."}, "notes": ["A learned potential took the relaxation's first steps, and DFT finished it. No distortion of lower symmetry was looked for, except any that an order of spins or orbitals brings, so the crystal may be unstable against one.", "The hull is built from a list of measured and predicted phases of these elements, in the same method. Most of those were relaxed by a learned potential and then loosely by DFT, which in a few left the potential's cell as it was.", "In our tests the cohesive energies of 22 transition metals missed by 0.4 eV per atom on average, and a compound carries its elements' errors in proportion.", "The states at the Fermi level are averaged over about 0.1 eV.", "The formation energy is relative to bcc Li, fcc Ag and black As (not its usual form)."], "values": {"formation_energy_eV_per_atom": -0.55, "energy_above_hull_meV_per_atom": 4, "cohesive_energy_eV_per_atom": 2.77, "band_gap_eV": 0.0, "states_at_fermi_level_per_eV_per_atom": 0.04, "unenhanced_sommerfeld_coefficient_mJ_per_K2_per_mol_of_atoms": 0.1, "density_g_per_cm3": 4.79, "volume_Å3_per_atom": 17.04, "magnetic_order": "none", "dimensions_of_bonding": 3, "is_polar": false, "nearest_neighbours_Å": {"Ag–As": 2.59, "Li–As": 2.61}, "neighbours": {"Li": "4 As (1 at 2.61 and 3 at 2.90 Å), 4 Li (1 at 2.62 and 3 at 2.89 Å) and 3 Ag at 2.90 Å [LiAs₄ tetrahedron, uneven bonds, angles 101 to 117°]", "Ag": "3 As at 2.59 Å and 6 Li at 2.90 Å", "As": "3 Ag at 2.59 Å and 8 Li (2 at 2.61 and 6 at 2.90 Å)"}, "shortest_distances_of_other_pairs_Å": {"Ag–Ag": 3.92}, "lowest_mixture_of_other_formulas": [{"formula": "Li3As", "space_group": "P6_3/mmc", "share_of_atoms": 0.5, "formation_energy_eV_per_atom": -0.823, "structure_is_from": "the Materials Project"}, {"formula": "LiAs", "space_group": "P2_1/c", "share_of_atoms": 0.25, "formation_energy_eV_per_atom": -0.572, "structure_is_from": "the Materials Project"}, {"formula": "Ag", "share_of_atoms": 0.25}], "energy_above_that_mixture_meV_per_atom": 4}, "structure": {"cell": {"a": 4.483, "c": 7.833}, "sites": [["Li", "4f", "1/3", "2/3", 0.5827], ["Ag", "2b", 0, 0, 0.25], ["As", "2c", "1/3", "2/3", 0.25]], "relaxed_in": "r²SCAN", "before_relaxation": {"source": "a calculated one, made by putting other elements into a structure from the Materials Project or the Crystallography Open Database and relaxing it with the learned potential PET-OMat", "space_group": "P6_3/mmc", "cell": {"a": 4.497, "c": 7.863}, "sites": [["Li", "4f", "1/3", "2/3", 0.581], ["Ag", "2b", 0, 0, 0.25], ["As", "2c", "1/3", "2/3", 0.25]]}}, "notes_on_the_results": {"notes": ["Through its 4 As, Li shares a face with 1 Li, edges with 3 Li and 3 Ag, and corners with 19 Li (Li–As–Li 101 to 180°) and 6 Ag. Through its 3 As, Ag shares edges with 6 Li, and corners with 12 Li and 6 Ag (Ag–As–Ag 120°).", "Only estimates put some other structures of this formula higher, so one may still be lower. They rest partly on a stored DFT result in the DFT code's r²SCAN+D4, shifted by a fit to the scale of the DFT code's r²SCAN, and partly on a structure that a learned potential relaxed, and DFT didn't. The nearest are in space groups F-43m and Cmcm, and are estimated to lie about 30 and 30 meV per atom higher.", "The relaxed crystal is itself among the listed phases, one built by analogy with a form of Li₂CuAs.", "No moments survive from a start with parallel spins.", "It has no gap, as the valence and conduction bands overlap, by at least 0.23 eV."]}, "run_times": {"relaxation_and_ground_state": ["The learned potential PET-MAD, first guess at the structure, which DFT may not use (8 atoms): 14 s on 4 vCPUs (Intel Xeon).", "r²SCAN single point, 4 runs (8 atoms): from 6 s (320 k-points, light settings) to 11 s (847 k-points) on 4 vCPUs (Intel Xeon), summing to 32 s.", "r²SCAN relaxation (8 atoms, 405 k-points, 6 steps): 13 s on 4 vCPUs (Intel Xeon).", "r²SCAN single point with band energies, 3 runs (8 atoms, 405 k-points): from 7 s (bands at 19 k-points) to 11 s (bands at 155 k-points) on 4 vCPUs (Intel Xeon), summing to 26 s.", "r²SCAN single point with band energies (8 atoms, 405 k-points, bands at 418 k-points): 10 s on 16 vCPUs (Intel Xeon).", "Together these used 8.3 vCPU-minutes."]}}